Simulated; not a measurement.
{"formula": "Cs3PaCl7", "space_group": "Cm", "property": "magnetic ordering temperature, exchange couplings and magnons", "method": {"name": "r²SCAN+rVV10 fit to collinear orders' energies, with a classical Monte Carlo", "program": "The DFT code and UppASD 6.0.2", "known_error": "Our tests had too few crystals with such spins to give its error."}, "notes": ["These values belong to the calculated collinear order, which may well not be the real one, and another order would have others.", "The couplings are from the energies of collinear orders, with the relaxed crystal held. 10 runs were made, in cells of up to 22 atoms. The k-meshes have 16 to 18 points.", "The remaining notes are on the crystal's structure and ground state.", "Few compounds of Pa have been made, so a missing competing phase is likelier than usual.", "A partly filled 5f shell has several states in r²SCAN, and a calculation can end in one that is up to 0.1 eV per atom above the lowest, with another gap and another ranking of the magnetic orders.", "r²SCAN puts the filled 5f levels of protactinium too high and the empty ones too low, so the real gap may be much wider than r²SCAN's, as it was by 1.5 to 2 eV in our tests of three dioxides.", "With spin–orbit coupling a gap in r²SCAN+rVV10 is usually too narrow, so it needn't be nearer the real one than the gap without.", "r²SCAN+rVV10 can choose the wrong magnetic order, or give one to a crystal that really has none."], "caution": "Some of these results are doubtful; see the notes after them.", "structure": {"cell": {"a": 11.528, "b": 10.3, "c": 8.771, "beta": 128.23}, "sites": [["Cs", "2a", 0, 0, 0], ["Cs", "4b", 0.0182, 0.2769, 0.5967], ["Pa", "2a", 0.5595, 0, 0.1457], ["Cl", "2a", 0.371, 0, 0.2282], ["Cl", "2a", 0.7139, 0, 1.0114], ["Cl", "2a", 0.841, 0, 0.5183], ["Cl", "4b", 0.1255, 0.2549, 0.3048], ["Cl", "4b", 0.3761, 0.1639, 0.8439]], "relaxed_in": "r²SCAN+rVV10", "starting_structure": "a calculated one from the Alexandria database"}, "values": {"curie_temperature_K": null}, "ground_state": {"method": "r²SCAN+rVV10", "program": "dft", "energy_above_hull_meV_per_atom": 71, "magnetic_order": "ferromagnetic", "kind_of_order_is_decided_in_this_method": false}, "notes_on_the_results": {"notes": ["The fit is too poor for any of the figures below to be given as a value. Such a misfit comes from couplings of more than two spins, from orbitals that are filled differently in different orders, or from longer couplings than could be fitted.", "They are fitted to E = −Σ J e·e over pairs of unit vectors, so a positive J favours parallel spins. There are 4 couplings, out to 9.2 Å, which take in those of longer bonds. Of the couplings, 1 is too small to tell from none, and taken as none. The fit misses the energies by 0.00 meV per spin, where those energies span 0.02 meV per spin. The spins are Pa 1.0 μB, by the orders' net moments. Spin–orbit coupling is left out, and the functional describes the f moments of Pa badly, so what follows may be far from the truth.", "No coupling reaches 0.01 meV, so its spins are as good as free, and there are no values.", "The remaining notes are on the crystal's structure and ground state.", "The ground state's moments on protactinium are the spins alone, without the orbital moments that spin–orbit coupling brings. The real moments on protactinium, and their order, may be quite different, or they may vanish.", "The magnetic order is undecided, since the lowest states are too close to rank with confidence. The spins lie 7.7 Å or more apart and hardly couple, so they would be paramagnetic at all but the lowest temperatures."]}, "run_times": {"this_property": ["r²SCAN+rVV10 single point, 10 runs (22 atoms, spin-polarised): from 10 s (16 k-points) to 29 s (18 k-points) on 16 vCPUs, summing to 3.4 min."]}}